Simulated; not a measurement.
{"formula": "Ba3RhIn", "space_group": "C2/m", "property": "optical response and colour of a metal", "method": {"name": "r²SCAN", "program": "dft", "known_error": "In our tests on 21 metals, its reflectance near 633 nm missed the measured one by 4 percentage points in the median, but by 19 to 28 in copper, TiN and AuAl₂, and in an earlier test by 38 in VN."}, "notes": ["The spectrum is that of independent particles, without local fields or spin–orbit coupling. The free electrons' damping isn't calculated, but taken as 0.1 eV. The transitions between bands are smeared by 0.1 eV, and their lifetimes, which would smooth peaks and dips, are left out.", "A reflectance is a flat surface's at normal incidence, and the colour is that of its mirror reflection in daylight. They and ε are means over polarisations. The film is free-standing and has that mean ε, and the sunlight is AM1.5G. The sphere is far smaller than the wavelength, and a value for a range is a mean over photon energy. The dip is the lowest clear local minimum from 390 to 750 nm, and its place is only rough.", "The lowest plasmon is taken as the first energy at which ε₁ rises through zero with an ε₂ under 2, or under 5 if that zero is sharp. The strongest peak of energy loss can lie far higher. Over 8 eV ε₁ often grazes zero, so the plasmon can be many eV wide, and another zero could have counted. Its energy hasn't been tested against measurement."], "values": {"unscreened_plasma_energy_of_free_electrons_eV": 1.41, "least_unscreened_plasma_energy_over_polarisations_eV": 1.25, "polarisation_of_plasmon_and_onset": "in the direction in which the crystal conducts best", "lowest_plasmon_eV": 8.33, "interband_onset_eV": null, "reflectance_percent": {"450 nm": 46, "550 nm": 47, "633 nm": 46, "650 nm": 47}, "permittivity_at_633_nm": {"ε1": 0.96, "ε2": 14}, "dip_in_reflectance": {"wavelength_nm": 600, "reflectance_percent": 44}, "interband_ε2": {"0.5 eV": 35, "0.75 eV": 28, "1 eV": 24, "1.25 eV": 18, "1.5 eV": 18, "2 eV": 13, "3 eV": 9.8, "5 eV": 3.3}, "colour_CIELAB": {"L*": 74, "a*": -3, "b*": 0, "C*": 3}, "sunlight_absorbed_by_an_opaque_piece_percent": 51, "daylight_through_a_10_nm_film_percent": 32, "width_of_hyperbolic_range_eV": 0.0, "absorption_of_a_small_sphere_in_water_um2_per_um3": {"400 to 700 nm": 21, "700 to 1350 nm": 6.9}, "mean_interband_ε2_from_800_to_2500_nm": 23}, "structure": {"cell": {"a": 13.895, "b": 6.202, "c": 9.622, "beta": 108.16}, "sites": [["Ba", "4i", 0.0885, 0, 0.2181], ["Ba", "4i", 0.175, 0, 0.6526], ["Ba", "4i", 0.3702, 0, 0.0979], ["Rh", "4i", 0.1399, 0, 0.9408], ["In", "4i", 0.4127, 0, 0.5477]], "relaxed_in": "r²SCAN", "starting_structure": "a calculated one from the Alexandria database"}, "ground_state": {"method": "r²SCAN", "program": "dft", "energy_above_hull_meV_per_atom": 39, "magnetic_order": "none"}, "notes_on_the_results": {"notes": ["The free electrons' plasma energy is 1.41 eV (1.5 along b, 1.5 at 54° from c and 1.3 at 36° from a). The plasmon is given for light polarised in the direction in which the crystal conducts best. That polarisation's ε₁ first rises through zero at 0.21 eV, but with an ε₂ of 86 that is too damped to count as a plasmon. The lowest zero that is sharp, or has little loss, is the plasmon at 8.33 eV.", "For light polarised in the direction in which the crystal conducts best, the ε₂ of the transitions between bands is already over 1 at 0.3 eV, the lowest energy that is looked at, so no onset is given. A clear window, in which it stays under 1 just above the plasmon, is looked for only where the plasmon lies under 5 eV.", "At 633 nm, by axis, ε is −0.45 + 13i along b, −0.37 + 16i at 18° from a and 3.7 + 12i at 36° from c. Depending on the polarisation, the reflectance runs from 40 to 51%, a contrast of 11 points.", "The absorption of a small sphere of it in water has no strong, clear peak between 0.5 and 5 eV, but rises to 137 μm² per μm³ by 5 eV. The sphere's plasmon needs ε₁ near −3.5 and a small ε₂.", "From 1.87 eV to 2.56 eV, ε₁ is negative for one polarisation and positive for another, and that is the widest of several such stretches. But to count as hyperbolic it has to be larger in size than ε₂ in both, and no such range is 0.05 eV wide. Within that stretch it comes nearest at 2.33 eV, where ε is −4.3 + 16i at 35° from c and 3.8 + 14i at 53° from a."]}, "run_times": {"this_property": ["r²SCAN single point with independent-particle optics (10 atoms, 180 k-points, 90-point k-mesh for the optics, 204 bands, k·p interpolation between the k-points): 62 s on 16 vCPUs (AMD EPYC)."]}}